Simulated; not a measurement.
{"material": "amorphous SiO₂/largely crystalline HfO₂ with an oxide layer of 75% Ba and 25% Ge", "family": "dipole layers between amorphous silica and largely crystalline hafnia", "design": {"dopant": "Ba", "codopant": "Ge", "share": 25}, "added_cations_1e14_per_cm2": {"Ba": 5.44, "Ge": 1.81}, "method": "Learned potentials made this structure. NEP89 quenched the two films, and PET-MAD relaxed them, and then, with every mass set to 25 u, melted the middle of the stack at 5000 K, held it at 3200 K for 4.5 ps, cooled it to 1400 K in 9 ps and then to 100 K, and relaxed it. r²SCAN at 500 eV (PAW, Γ point, dipole correction) then relaxed it for up to 12 steps, towards 0.12 eV/Å. Atoms tagged 0 stayed where the potentials put them, and those tagged 2 moved as one body. The undoped stacks' and crystalline oxides' values were calculated beforehand in the DFT code, with the same PAW files. A threshold shift is the vacuum step of a blank, which is the same stack with a layer of HfO₂, less this stack's.", "check_against_measurements": "This method missed its check: for six elements, differences between mean shifts were 0.32 V off, where 0.25 was allowed and predicting no change gives 0.44. That supports a large change's direction, and not its size. The other quantities are unchecked. No measured shift was compared for Ba. No measured shift was compared for Ge.", "limits": "There is no silicon channel, gate metal or fixed charge, and the layer was put at the interface by hand. The potentials have no explicit long-range electrostatics. PET-MAD's energies favour large dipoles more than r²SCAN's do, so it probably exaggerates differences between layers. The slab's free faces can set its gap. The melt's height is fixed by an assumed volume for each oxide, which the added thickness mostly repeats.", "note": "This is one small glass. Its step scatters from glass to glass by 0.6 to 1.2 V, depending on the layer, so only the mean of many is a prediction. A state's shares are as the DFT code divides it among the atoms, and another division would give other shares.", "zero_of_the_shifts": "The blank only adds HfO₂ to HfO₂, which should shift nothing, yet its vacuum step lies 0.26 ± 0.05 V from that of the stack with no layer, for an unknown cause. So the zero of these shifts is unsure by about that much, and those from the blank were mostly more negative than the measured ones.", "threshold_shift_of_all_cells_V": {"mean": -1.152, "standard_error": 0.093, "cells": 126, "mean_from_the_stack_with_no_layer": -0.889}, "r2SCAN": {"vacuum_step_hafnia_less_silica_eV": -0.187, "slab_gap_eV": 4.176, "highest_filled_state_shares": {"O": 0.96, "Si": 0.0, "Hf": 0.04, "Ba": 0.0, "Ge": 0.0}, "lowest_empty_state_shares": {"O": 0.62, "Si": 0.07, "Hf": 0.17, "Ba": 0.08, "Ge": 0.06}, "threshold_shift_V": -1.457, "largest_force_left_eV_per_angstrom": 0.074, "dopants": {"Ba": {"effective_coordination_number": 6.19, "oxygen_bond_angstrom": 2.776, "share_of_its_oxygens_on_Si": 0.39, "share_of_its_oxygens_on_Hf": 0.68}, "Ge": {"effective_coordination_number": 3.96, "oxygen_bond_angstrom": 1.762, "share_of_its_oxygens_on_Si": 0.12, "share_of_its_oxygens_on_Hf": 0.88}}, "Si_O_Si_bridges": 44, "oxygens_on_one_Si": 8, "O_O_bonds": 0}, "structure_from_the_learned_potentials": {"cell_angstrom": [10.5, 10.5, 30.0], "elements": "O O O O O O Si Si Si O O O Si O Si Si Si Si O O O O O Si O O O Si O O Si O O O Si O O O Si O O Si O O O O O Si Si O Si O O O O O Si O O Si O Si O Si Si Si O O Si O O O O Hf Hf O Hf Hf O O Hf O O O Hf O O O O O O O Hf O Hf O O O O O Hf Hf O O O Hf Hf Hf O Hf O Hf O O O Hf O Hf O O O O O Hf O O O O O Hf O O Hf O Hf O O O Hf O O Hf Hf O O O Ba O Ge O O Ba O O Ba Ba Ba Ge O O Ba O", "tags": "110011000000110100011000011101011011011011000001000010111000010101010111122221121222212121222121212221222112111121121212212111122212111111112212111111111111111111", "positions_angstrom": [[9.426, 6.708, 13.041], [3.371, 5.387, 10.966], [2.245, 6.961, 6.208], [9.739, 0.756, 5.421], [1.323, 2.86, 14.754], [6.683, 0.029, 10.72], [4.377, 3.445, 6.989], [8.325, 4.834, 6.77], [2.793, 5.748, 7.136], [3.972, 4.904, 6.357], [1.731, 2.239, 9.059], [9.006, 8.667, 5.749], [4.999, 2.239, 13.967], [4.854, 8.848, 12.634], [6.05, 4.673, 8.997], [6.812, 0.965, 12.12], [5.438, 9.182, 6.826], [8.047, 7.608, 6.546], [8.058, 1.578, 7.192], [1.535, 3.503, 11.329], [3.72, 7.905, 10.54], [2.16, 9.079, 7.959], [0.265, 2.458, 6.998], [9.608, 6.411, 8.78], [4.755, 3.789, 8.55], [9.769, 2.843, 9.974], [2.294, 9.548, 12.03], [0.797, 9.998, 11.568], [3.973, 8.956, 6.15], [9.085, 4.361, 11.903], [6.451, 1.424, 7.07], [7.933, 2.095, 11.72], [2.19, 5.114, 13.344], [10.213, 9.863, 7.628], [9.757, 5.83, 11.752], [0.818, 5.957, 11.349], [1.187, 9.284, 5.551], [5.551, 6.024, 9.743], [2.498, 3.851, 14.382], [9.506, 5.06, 7.882], [9.104, 6.37, 10.335], [2.021, 4.965, 11.736], [5.422, 9.258, 8.469], [1.712, 4.614, 7.608], [3.032, 2.526, 6.876], [6.487, 8.022, 6.419], [5.645, 2.652, 6.358], [3.978, 6.482, 9.917], [9.346, 2.083, 6.332], [3.34, 6.514, 8.449], [2.411, 8.58, 6.423], [6.914, 4.845, 7.616], [5.386, 1.592, 12.501], [8.411, 7.38, 8.155], [0.488, 9.404, 10.085], [0.788, 1.131, 11.354], [0.81, 2.411, 10.394], [0.404, 7.352, 8.552], [8.251, 6.157, 5.833], [1.647, 2.975, 7.63], [6.047, 0.08, 6.266], [3.802, 9.232, 11.502], [5.942, 1.275, 8.603], [8.436, 3.328, 10.814], [10.173, 9.781, 6.007], [5.513, 0.01, 9.538], [8.738, 3.546, 5.848], [4.168, 10.442, 10.423], [0.667, 8.96, 8.572], [7.164, 3.932, 9.989], [10.14, 9.691, 12.59], [3.696, 3.117, 13.569], [7.815, 4.077, 18.409], [2.072, 4.335, 23.046], [9.069, 4.329, 23.052], [0.32, 0.194, 22.755], [0.325, 6.919, 24.148], [7.502, 4.097, 20.391], [10.145, 0.751, 16.869], [7.323, 5.444, 22.768], [8.792, 6.876, 15.046], [7.323, 0.195, 22.762], [5.574, 5.775, 24.579], [0.304, 2.916, 22.564], [3.821, 1.666, 24.147], [3.678, 3.619, 18.417], [2.07, 0.526, 24.565], [2.485, 1.617, 20.167], [5.568, 2.963, 24.532], [2.081, 4.11, 20.849], [2.08, 8.219, 24.511], [3.839, 8.168, 22.559], [0.316, 1.667, 24.147], [5.68, 9.521, 20.847], [3.83, 6.921, 24.147], [6.645, 8.066, 18.418], [9.076, 8.216, 24.525], [1.698, 9.293, 16.478], [2.076, 5.779, 24.571], [2.063, 2.965, 24.514], [5.575, 9.58, 23.043], [7.138, 6.041, 17.929], [9.072, 0.521, 24.572], [3.824, 0.195, 22.753], [5.58, 8.217, 24.522], [7.154, 0.414, 20.18], [3.076, 8.322, 17.632], [5.574, 4.33, 23.055], [8.841, 6.507, 17.067], [3.789, 10.318, 20.097], [10.418, 0.986, 19.618], [3.902, 5.327, 17.403], [5.566, 0.52, 24.57], [4.312, 7.422, 16.452], [0.06, 3.29, 18.589], [7.319, 1.667, 24.154], [5.165, 5.968, 18.83], [9.071, 9.58, 23.045], [7.472, 6.139, 19.967], [9.078, 5.773, 24.576], [3.829, 2.916, 22.566], [8.759, 9.708, 20.904], [3.827, 5.443, 22.762], [5.757, 7.538, 20.02], [5.203, 1.413, 20.159], [8.1, 2.149, 20.051], [3.674, 10.288, 18.142], [9.062, 2.964, 24.53], [7.317, 2.914, 22.569], [2.073, 9.585, 23.039], [9.42, 4.248, 20.957], [0.321, 5.441, 22.762], [3.9, 3.094, 20.329], [2.013, 9.603, 20.902], [0.132, 9.709, 20.247], [6.046, 4.957, 16.481], [6.213, 3.339, 14.205], [7.643, 0.392, 18.302], [0.621, 2.744, 20.422], [5.549, 4.17, 20.948], [0.319, 8.166, 22.562], [7.327, 6.921, 24.154], [8.906, 2.068, 18.057], [7.329, 8.165, 22.564], [7.97, 2.435, 16.249], [4.779, 1.274, 15.214], [9.76, 1.416, 14.021], [3.17, 4.582, 15.672], [7.171, 3.86, 15.572], [9.458, 8.786, 15.679], [0.062, 8.754, 18.519], [2.461, 1.703, 16.897], [8.4, 4.886, 14.927], [7.435, 0.149, 13.338], [4.705, 6.655, 14.043], [7.793, 8.49, 12.008], [6.514, 9.949, 15.985], [0.0, 9.506, 16.858], [2.337, 6.445, 17.98], [7.085, 7.582, 14.614], [0.04, 5.953, 19.081], [3.903, 8.234, 19.54]]}, "structure_after_r2SCAN": {"cell_angstrom": [10.5, 10.5, 30.0], "elements": "O O O O O O Si Si Si O O O Si O Si Si Si Si O O O O O Si O O O Si O O Si O O O Si O O O Si O O Si O O O O O Si Si O Si O O O O O Si O O Si O Si O Si Si Si O O Si O O O O Hf Hf O Hf Hf O O Hf O O O Hf O O O O O O O Hf O Hf O O O O O Hf Hf O O O Hf Hf Hf O Hf O Hf O O O Hf O Hf O O O O O Hf O O O O O Hf O O Hf O Hf O O O Hf O O Hf Hf O O O Ba O Ge O O Ba O O Ba Ba Ba Ge O O Ba O", "tags": "110011000000110100011000011101011011011011000001000010111000010101010111122221121222212121222121212221222112111121121212212111122212111111112212111111111111111111", "positions_angstrom": [[9.493, 6.686, 12.99], [3.382, 5.354, 10.927], [2.245, 6.961, 6.208], [9.739, 0.756, 5.421], [1.248, 2.898, 14.702], [6.706, 0.003, 10.688], [4.377, 3.445, 6.989], [8.325, 4.834, 6.77], [2.793, 5.748, 7.136], [3.972, 4.904, 6.357], [1.731, 2.239, 9.059], [9.006, 8.667, 5.749], [4.906, 2.239, 13.82], [4.882, 8.831, 12.617], [6.05, 4.673, 8.997], [6.804, 0.954, 12.075], [5.438, 9.182, 6.826], [8.047, 7.608, 6.546], [8.058, 1.578, 7.192], [1.496, 3.507, 11.29], [3.716, 7.89, 10.547], [2.16, 9.079, 7.959], [0.265, 2.458, 6.998], [9.608, 6.411, 8.78], [4.755, 3.789, 8.55], [9.754, 2.8, 9.934], [2.305, 9.545, 12.022], [0.808, 9.991, 11.566], [3.973, 8.956, 6.15], [9.115, 4.346, 11.849], [6.451, 1.424, 7.07], [7.932, 2.082, 11.693], [2.143, 5.118, 13.275], [10.213, 9.863, 7.628], [9.782, 5.816, 11.698], [0.827, 5.953, 11.228], [1.187, 9.284, 5.551], [5.557, 6.029, 9.736], [2.455, 3.819, 14.27], [9.506, 5.06, 7.882], [9.079, 6.372, 10.318], [2.011, 4.961, 11.674], [5.422, 9.258, 8.469], [1.712, 4.614, 7.608], [3.032, 2.526, 6.876], [6.487, 8.022, 6.419], [5.645, 2.652, 6.358], [3.982, 6.478, 9.912], [9.346, 2.083, 6.332], [3.34, 6.514, 8.449], [2.411, 8.58, 6.423], [6.914, 4.845, 7.616], [5.37, 1.59, 12.379], [8.411, 7.38, 8.155], [0.497, 9.408, 10.078], [0.795, 1.122, 11.345], [0.794, 2.391, 10.38], [0.404, 7.352, 8.552], [8.251, 6.157, 5.833], [1.647, 2.975, 7.63], [6.047, 0.08, 6.266], [3.815, 9.221, 11.507], [5.942, 1.275, 8.603], [8.438, 3.308, 10.787], [10.173, 9.781, 6.007], [5.519, 0.004, 9.537], [8.738, 3.546, 5.848], [4.173, 10.428, 10.416], [0.667, 8.96, 8.572], [7.162, 3.929, 9.981], [10.141, 9.684, 12.573], [3.56, 3.031, 13.369], [7.799, 3.972, 18.224], [2.079, 4.173, 22.842], [9.076, 4.167, 22.848], [0.327, 0.032, 22.55], [0.332, 6.756, 23.944], [7.501, 3.976, 20.212], [10.128, 0.676, 16.697], [7.33, 5.282, 22.563], [8.81, 6.795, 14.964], [7.33, 0.033, 22.557], [5.581, 5.613, 24.374], [0.311, 2.753, 22.359], [3.828, 1.504, 23.943], [3.69, 3.523, 18.238], [2.077, 0.364, 24.36], [2.499, 1.482, 19.914], [5.576, 2.801, 24.328], [2.089, 3.965, 20.653], [2.087, 8.056, 24.306], [3.846, 8.006, 22.355], [0.323, 1.505, 23.942], [5.688, 9.402, 20.655], [3.837, 6.759, 23.943], [6.672, 7.974, 18.29], [9.083, 8.054, 24.32], [1.708, 9.264, 16.308], [2.083, 5.617, 24.366], [2.07, 2.803, 24.309], [5.582, 9.418, 22.839], [7.144, 5.956, 17.792], [9.079, 0.358, 24.368], [3.832, 0.033, 22.548], [5.587, 8.055, 24.318], [7.164, 0.28, 19.984], [3.073, 8.235, 17.445], [5.582, 4.168, 22.851], [8.868, 6.391, 16.953], [3.8, 10.202, 19.897], [10.419, 0.867, 19.469], [3.914, 5.235, 17.261], [5.574, 0.358, 24.366], [4.327, 7.352, 16.282], [0.04, 3.17, 18.387], [7.326, 1.505, 23.95], [5.174, 5.873, 18.674], [9.078, 9.418, 22.841], [7.469, 6.019, 19.813], [9.085, 5.611, 24.372], [3.836, 2.754, 22.362], [8.761, 9.58, 20.704], [3.834, 5.28, 22.558], [5.755, 7.43, 19.875], [5.215, 1.287, 19.964], [8.079, 2.029, 19.845], [3.753, 10.18, 17.927], [9.07, 2.802, 24.326], [7.324, 2.751, 22.365], [2.08, 9.422, 22.835], [9.432, 4.097, 20.751], [0.328, 5.279, 22.557], [3.91, 2.952, 20.139], [2.031, 9.48, 20.702], [0.142, 9.595, 20.083], [6.03, 4.912, 16.334], [6.058, 3.406, 14.062], [7.641, 0.285, 18.1], [0.611, 2.63, 20.221], [5.547, 4.042, 20.745], [0.326, 8.004, 22.358], [7.334, 6.758, 23.95], [8.861, 1.989, 17.867], [7.336, 8.003, 22.36], [7.89, 2.352, 16.053], [4.705, 1.281, 15.069], [9.724, 1.412, 13.994], [3.248, 4.508, 15.5], [7.112, 3.799, 15.41], [9.478, 8.684, 15.547], [0.093, 8.669, 18.342], [2.449, 1.615, 16.78], [8.352, 4.81, 14.765], [7.401, 0.152, 13.309], [4.798, 6.476, 13.934], [7.813, 8.487, 12.035], [6.373, 9.873, 15.885], [0.01, 9.439, 16.702], [2.339, 6.354, 17.785], [7.11, 7.511, 14.515], [0.07, 5.836, 18.929], [3.909, 8.131, 19.347]]}, "run_times": ["melt and quench of 2 cells with the learned potential PET-MAD, 64 runs (162 atoms): 2,371 to 5,927 s each on 4 vCPUs (AMD EPYC, Intel Xeon).", "r²SCAN relaxation, 126 runs (162 atoms): 121 to 983 s each on 16 vCPUs (AMD EPYC, Intel Xeon).", "HSE06 single point, 4 runs (162 atoms): 377 to 1,024 s each on 16 vCPUs (AMD EPYC, Intel Xeon).", "r²SCAN relaxation (162 atoms): 635 s on 16 vCPUs (AMD EPYC)."]}